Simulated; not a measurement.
{"formula": "Ag2CdGeTe4", "space_group": "I-4", "property": "band gap under pressure", "method": {"name": "r²SCAN+rVV10, from cells of slightly less and more volume with the shape and atoms relaxed, at 0 K", "program": "dft", "known_error": "In our tests of r²SCAN on nine mostly stiff crystals without moments, the gap's dE/d ln V was on average 1.0 eV from the measured one and its dE/dP 7 meV per GPa, though a soft crystal's error per GPa can be many times that."}, "notes": ["The remaining notes are on the crystal's structure and ground state.", "The ground state's two gaps alone don't show whether spin–orbit coupling has inverted the bands.", "r²SCAN+rVV10 puts Cu's and Ag's filled d levels too high, so such a compound's gap is typically 0.6 to 1.1 eV too narrow, and can close.", "With spin–orbit coupling a gap in r²SCAN+rVV10 is usually too narrow, unless the bands are inverted, so it needn't be nearer the real one than the gap without."], "caution": "Some of these results are doubtful; see the notes after them.", "values": {"gap_slope_with_pressure_meV_per_GPa": 44.5, "gap_slope_with_log_volume_eV": -2.05, "least_direct_gap_slope_with_log_volume_eV": -2.05, "hydrostatic_bulk_modulus_GPa": 46.0}, "structure": {"cell": {"a": 6.387, "c": 12.422}, "sites": [["Ag", "2a", 0, 0, 0], ["Ag", "2c", 0, 0.5, 0.25], ["Cd", "2b", 0, 0, 0.5], ["Ge", "2d", 0, 0.5, 0.75], ["Te", "8g", 0.2334, 0.2579, 0.8699]], "relaxed_in": "r²SCAN+rVV10", "starting_structure": "a calculated one, made by putting other elements into a structure from the Materials Project or the Crystallography Open Database and relaxing it with the learned potential PET-OMat"}, "ground_state": {"method": "r²SCAN+rVV10", "program": "dft", "energy_above_hull_meV_per_atom": 6, "band_gap_eV": 0.36, "band_gap_with_spin_orbit_eV": 0.17, "magnetic_order": "none"}, "notes_on_the_results": {"notes": ["With 1% less and more volume (steps of 0.01 in ln V), and the shape and atoms relaxed, the pressure changes by +0.47 and −0.45 GPa, which is a bulk modulus of 46.0 GPa. Each 1% of volume changes a by 0.33% and c by 0.34%.", "The r²SCAN+rVV10 gap changes by +22 meV when squeezed and by −19 meV when stretched, so dE/d ln V is −2.05 eV and dE/dP is 44.5 meV per GPa.", "The gap stays direct, so the least direct gap has nearly the same slope.", "Spin–orbit coupling more than halves the gap in r²SCAN+rVV10, so these values, which leave it out, may be far off."]}, "run_times": {"this_property": ["r²SCAN+rVV10 relaxation in a fixed cell, 7 runs (8 atoms, 144 k-points): from 6 s (1 step) to 14 s (3 steps) on 16 vCPUs (AMD EPYC), summing to 75 s.", "r²SCAN+rVV10 single point with band energies, 3 runs (8 atoms, 5×5×5 k-mesh, bands at 37 k-points): 23 to 25 s each on 4 vCPUs (AMD EPYC), summing to 72 s.", "Together these used 25 vCPU-minutes."]}}